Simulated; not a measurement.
{"formula": "TiCoGe2", "space_group": "Pbam", "property": "magnetic ground state among collinear orders", "method": {"name": "r²SCAN", "program": "dft", "known_error": "On metals of V to Ni other than oxides and halides in our tests, it told rightly whether a magnet has a net moment or is an antiferromagnet in 82 of 96, made strong magnets' net moments 14% too large on average, and gave moments to 13 of 22 that have no magnetic order. Its competing phases and elements may have used any of our builds. Put on one zero, their energies agreed within 0.13 meV per atom in nine of ten, but about one magnetic run in fifty ended in another state."}, "notes": ["The moments are spins alone, and a site's is that within a sphere whose radius is about 0.4 of its atom's shortest bond.", "A label such as Ti1 counts that element's sites, in the structure's order.", "r²SCAN puts the magnetic metals Cr, Fe and Co too low in energy beside many of their compounds, so one that has been made can seem unstable, most of all where that element is among its competing phases.", "Plain r²SCAN's moments in the antiferromagnetic metals that we tested were about right where the measured ones are large, but 1 to 2 μB too high where those are about 2 μB or less. Plain r²SCAN also gives moments, small or large, to many metals that have no magnetic order."], "caution": "Some of these results are doubtful; see the notes after them.", "values": {"magnetic_order": "antiferromagnetic", "kind_of_order_is_decided_in_this_method": false, "net_moment_μB_per_formula_unit": 0.0, "site_moments_μB": {"Ti1": [0.19, -0.19], "Ti2": [0.04, -0.04], "Co2": [0.34, -0.34]}, "list_of_orders": [{"order": "the ground state's order (spins opposed in none of the Co2–Co2 pairs at 3.82 Å, none of the Ti1–Ti1 pairs at 4.61 Å and all at 4.64 Å)", "energy_meV_per_magnetic_atom": -0.3}, {"order": "parallel spins", "energy_meV_per_magnetic_atom": 0}, {"order": "spins opposed in all of the Co2–Co2 pairs at 3.82 Å, none of the Co1–Co2 pairs at 4.34 Å, none of the Ti1–Ti1 pairs at 4.61 Å and none at 4.64 Å", "energy_meV_per_magnetic_atom": 0.0}]}, "structure": {"cell": {"a": 8.82, "b": 9.832, "c": 7.673}, "sites": [["Ti", "4g", 0.1667, 0.1823, 0], ["Ti", "8i", 0.1689, 0.4533, 0.2376], ["Co", "4e", 0, 0, 0.2468], ["Co", "8i", 0.0946, 0.7507, 0.2506], ["Ge", "4g", 0.041, 0.621, 0], ["Ge", "4g", 0.1291, 0.9008, 0], ["Ge", "4h", 0.0428, 0.62, 0.5], ["Ge", "4h", 0.1356, 0.9072, 0.5], ["Ge", "8i", 0.1594, 0.1828, 0.3392]], "relaxed_in": "r²SCAN", "starting_structure": "a calculated one from the Materials Project"}, "ground_state": {"method": "r²SCAN", "program": "dft", "energy_above_hull_meV_per_atom": 32}, "notes_on_the_results": {"notes": ["By their coarse meshes of k-points, the list's energies can be several meV off.", "The magnetic order is undecided, since the lowest states are too close to rank with confidence. The values are for one of them. Spins are parallel out to 4.61 Å, and opposed in all of the Ti1–Ti1 pairs at 4.64 Å and in all of the Co2–Ti1 pairs at 4.70 Å. The spins form alternating (101) layers, 1.0 to 1.9 Å apart. DFT often gives a metal weak moments that the real one lacks, so this one's may not be real.", "This is the lowest state found from 78 collinear starts. The list's distances and energies, per magnetic atom, are from rougher runs with fewer k-points, on the structure relaxed from parallel spins. With the two compared states relaxed and with the full k-points, this state lies 0.6 meV per magnetic atom below parallel spins. The list leaves out further states, from +0.7 up. The atoms that count as magnetic here are 1/3 of the Ti and 2/3 of the Co."]}}